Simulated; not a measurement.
{"formula": "ZrPd12Sn3", "space_group": "P4/mmm", "property": "optical response and colour of a metal", "method": {"name": "r²SCAN", "program": "dft", "known_error": "In our tests on 21 metals, its reflectance near 633 nm missed the measured one by 4 percentage points in the median, but by 19 to 28 in copper, TiN and AuAl₂, and in an earlier test by 38 in VN."}, "notes": ["The spectrum is that of independent particles, without local fields or spin–orbit coupling. The free electrons' damping isn't calculated, but taken as 0.1 eV. The transitions between bands are smeared by 0.1 eV, and their lifetimes, which would smooth peaks and dips, are left out.", "A reflectance is a flat surface's at normal incidence, and the colour is that of its mirror reflection in daylight. They and ε are means over polarisations. The film is free-standing and has that mean ε, and the sunlight is AM1.5G. The sphere is far smaller than the wavelength, and a value for a range is a mean over photon energy.", "The lowest plasmon is taken as the first energy at which ε₁ rises through zero with an ε₂ under 2, or under 5 if that zero is sharp."], "structure": {"cell": {"a": 4.004, "c": 15.985}, "sites": [["Zr", "1a", 0, 0, 0], ["Pd", "1c", 0.5, 0.5, 0], ["Pd", "1d", 0.5, 0.5, 0.5], ["Pd", "2h", 0.5, 0.5, 0.2494], ["Pd", "4i", 0, 0.5, 0.1235], ["Pd", "4i", 0, 0.5, 0.3748], ["Sn", "1b", 0, 0, 0.5], ["Sn", "2g", 0, 0, 0.2513]], "relaxed_in": "r²SCAN", "starting_structure": "a calculated one from the Alexandria database"}, "values": {"unscreened_plasma_energy_of_free_electrons_eV": 2.57, "least_unscreened_plasma_energy_over_polarisations_eV": 2.17, "polarisation_of_plasmon_and_onset": "across c", "lowest_plasmon_eV": null, "interband_onset_eV": null, "reflectance_percent": {"450 nm": 61, "550 nm": 65, "633 nm": 64, "650 nm": 64}, "permittivity_at_633_nm": {"ε1": -3.8, "ε2": 34}, "interband_ε2": {"0.5 eV": 38, "0.75 eV": 46, "1 eV": 38, "1.25 eV": 43, "1.5 eV": 44, "2 eV": 33, "3 eV": 13, "5 eV": 6.9}, "plasmonic_quality_−ε1/ε2_at_633_nm": 0.11, "colour_CIELAB": {"L*": 84, "a*": -2, "b*": 3, "C*": 3}, "sunlight_absorbed_by_an_opaque_piece_percent": 38, "daylight_through_a_10_nm_film_percent": 15, "width_of_hyperbolic_range_eV": 0.0, "absorption_of_a_small_sphere_in_water_um2_per_um3": {"400 to 700 nm": 13, "700 to 1350 nm": 2.9}, "mean_interband_ε2_from_800_to_2500_nm": 42}, "ground_state": {"method": "r²SCAN", "program": "dft", "energy_above_hull_meV_per_atom": 0, "magnetic_order": "none"}, "notes_on_the_results": {"notes": ["The free electrons' plasma energy is 2.57 eV (2.8 across c and 2.2 along c). The plasmon is given for light polarised across c, where the crystal conducts best. That polarisation's ε₁ first rises through zero at 0.36 eV, but with an ε₂ of 50 that is too damped to count as a plasmon. That polarisation has no plasmon up to 24 eV.", "Up to 8 eV, the mean ε₂ of the transitions between bands has local peaks of 46 at 0.8 eV and 45 at 1.4 eV. For light polarised across c, the ε₂ of the transitions between bands is already over 1 at 0.3 eV, the lowest energy that is looked at, so no onset is given.", "The absorption of a small sphere of it in water has no strong, clear peak between 0.5 and 5 eV, but rises to 72 μm² per μm³ by 5 eV. The sphere's plasmon needs ε₁ near −3.5 and a small ε₂.", "From 1.70 eV to 1.85 eV, ε₁ is negative for one polarisation and positive for another, and that is the widest of several such stretches. But to count as hyperbolic it has to be larger in size than ε₂ in both, and no such range is 0.05 eV wide. Within that stretch it comes nearest at 1.79 eV, where ε is −3.3 + 39i across c and 3.5 + 40i along c."]}, "run_times": {"this_property": ["r²SCAN single point with independent-particle optics (16 atoms, 256 k-points, 128-point k-mesh for the optics, 279 bands, k·p interpolation between the k-points): 3.8 min on 4 vCPUs (AMD EPYC)."]}}